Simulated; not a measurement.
{"fragment": "(CH3)2NNH2", "formula": "C2H8N2", "covered_by": "CH2CHCH2*, 3 in the cell, or 3.0 a nm²", "face": "Rh(111)", "about": "Part of a network of reactions for the thermal atomic layer deposition of Rh on itself. The slab was cut from the crystal at rev-vdW-DF2's lattice (a = 3.811 Å), and is 6.6 Å thick, with its lowest 50% of atoms held. In rev-vdW-DF2's tests of this slab with Cl, CO and an adatom, a finer k-mesh than the energies' moved an energy of adsorption by up to 0.01 eV (0.6%), a wider cell (where the site was the same) by 0.04 eV (2.1%), and more held layers by 0.06 eV (3.0%), where the percentages are of those energies' mean size. The clean slab has no moment in rev-vdW-DF2, but r²SCAN+rVV10 has a magnetic state that is 3 meV an atom lower, which isn't used.", "method": "Plane-wave PAW DFT in our DFT code. rev-vdW-DF2 made the structures and vibrations, from starts that learned potentials proposed, and r²SCAN+rVV10, optB88-vdW and RPBE are single points on those structures. optB88-vdW is close kin to rev-vdW-DF2, so their agreement shows little. RPBE has no dispersion, so it binds large fragments too weakly, to the slab and to each other. A star marks what is adsorbed. Energies are electronic, with no zero-point energy unless they say so. PET-MAD ran with D3 dispersion. The slab is Rh64, with its lowest 32 atoms held, in a cell of 1.01 nm² by 25 Å, with a dipole correction. Its k-mesh is 2×2 shifted for structures and 3×3 shifted for energies, which are extrapolated from a Gaussian smearing of 0.2 eV. Each energy had a search for lower electronic states. rev-vdW-DF2's also tested for a magnet, and the other methods have spin only where it found one. In a bond or a structure the slab's atoms are marked (s) and the layer's (l), and z is from the slab's highest atom under the layer alone. Atoms count as bonded within 1.22 times the sum of their covalent radii plus 0.1 Å, and hollows of different stacking aren't told apart. Wavenumbers are with the slab held still, so by the reduced mass the stretch of a bond to one of its atoms is too low, by up to about half where that atom is much the lighter. The layer is held still too, so the stretch of a heavy atom's bond to one of its light atoms can be several times too low. The layer's copies are spectators, and whatever the equation names is added to them. Every structure has that same count, which stay whole on the slab but are arranged anew, and its energy is taken against the layer alone, as its own search arranged it, which needn't be the lowest way. What is added can squeeze the spectators into the rest of a small cell, which can cost more than on a wide face at this coverage. Only a metal atom that is added, bare or in a complex, may bond to spectators, and not if one of its ligands is their like. Any other bond to one counts as another species, and so as another step. Whether such a layer would form, or last at a process's temperature, isn't tested here.", "the_layer_alone_in_rev-vdW-DF2": {"copies_by_their_bonds": {"C to 1 Rh (×3)": 3}}, "known_errors": ["Against 9 binding energies of H, O and small molecules on Ru, Rh and Ir, derived from measurements, the mean absolute error was 0.33 eV (29% of the mean size) in rev-vdW-DF2, 0.49 (43%) in r²SCAN+rVV10, 0.33 (29%) in optB88-vdW and 0.29 (25%) in RPBE. In rev-vdW-DF2, all of them were too strong. RPBE's error is mostly that of NH₃ and two alkanes, which it binds too weakly or not at all. In rev-vdW-DF2, 7 differences between them of over 0.2 eV (0.61 on average) were 25% off, and 100% had the right sign. So rev-vdW-DF2 missed our pass mark (0.2 eV and 25%, with differences under 50% off and 85% right in sign). Trends between faces are barely tested. No measured case had a halogen, a precursor or a large ligand, or was on Mo or a compound.", "That check is of clean faces. Among spectators only two values were checked, water's binding among O on Ru and CO's barrier to burning among O on Rh (with 0.44 of a layer, against the measured 0.5), and the mean absolute error was 0.18 eV (20% of the mean size) in rev-vdW-DF2, 0.33 (37%) in r²SCAN+rVV10, 0.18 (21%) in optB88-vdW and 0.27 (30%) in RPBE. These are too few for a pass.", "A lower arrangement may exist. A fragment that is no step's reactant has seldom had such a start.", "Of 161 random states and tops on covered faces, a search twice as long from another seed found one lower by over 0.1 eV for 29 (18%), by 1.12 eV at most, and only a higher one for 25. It found one for 1 of the 2 that had none.", "In 14 random cases with no spin in the narrower cells, VASP's r²SCAN+rVV10 gave the saddles' heights over their two ends within 0.008 eV of this program's on average (1.0% of their mean size), and 0.04 eV at worst."], "search": "The learned potential PET-MAD relaxed 72 starts, and then 32 changes to the lowest. Another learned potential relaxed the lowest again. DFT relaxed 5 of the proposed structures.", "reaction": "(CH3)2NNH2(g) → (CH3)2NNH2*", "its_energy_eV": {"covered": {"rev-vdW-DF2": -0.94, "r²SCAN+rVV10": -1.24, "optB88-vdW": -1.0, "RPBE": 0.92, "range": "2.16 eV, 211% of their mean size (0.30 eV without RPBE)", "signs": "differ, but only by RPBE's"}, "clean": {"rev-vdW-DF2": -1.7, "r²SCAN+rVV10": -1.99, "optB88-vdW": -1.72, "RPBE": -0.36}}, "rise_from_the_clean_face_eV": {"rev-vdW-DF2": 0.76, "r²SCAN+rVV10": 0.75, "optB88-vdW": 0.73, "RPBE": 1.28, "range": "0.55 eV, 62% of their mean size (0.03 eV without RPBE)", "signs": "agree"}, "in_rev-vdW-DF2": {"bonded": "N to 1 Rh (×2)", "bonded_on_the_clean_face": "N to 1 Rh (×2)", "bonds_to_the_slab_Å": {"N5–Rh(s)": [2.29], "N10–Rh(s)": [2.12]}, "own_bonds_Å": {"C1–N5": 1.47, "N5–C6": 1.48, "N5–N10": 1.48}, "bader_charge_e": 0.21, "bader_charges_e": {"C1": 0.29, "N5": -0.63, "C6": 0.28, "N10": -0.66}, "work_function_eV": {"the_layer_alone": 4.13, "with_it": 3.31}, "wavenumbers_cm-1": "88 119 142 181 205 266 288 351 387 423 515 536 758 914 984 1048 1068 1102 1151 1194 1303 1363 1385 1399 1414 1420 1434 1528 2867 2872 2937 2966 3057 3067 3250 3348", "to_the_nearest_spectators_Å": ["H3–H(l) 1.83", "H11–H(l) 1.87", "H2–H(l) 2.06"], "structure_Å": "C1 0.00 0.00 2.84; H2 0.56 0.72 2.22; H3 0.63 -0.88 3.00; H4 -0.27 0.44 3.82; N5 -1.20 -0.39 2.09; C6 -2.01 -1.35 2.86; H7 -2.93 -1.57 2.29; H8 -1.43 -2.28 2.98; H9 -2.26 -0.94 3.86; N10 -2.00 0.84 1.89; H11 -1.62 1.58 2.51; H12 -2.97 0.64 2.17; Rh(s) -0.80 -0.93 -0.10; Rh(s) -2.12 1.39 -0.15; H(l) 0.98 -2.57 2.39; H(l) -0.98 3.33 2.54; H(l) 2.61 0.65 2.39"}, "run_times": ["a search for a fragment's layers with the learned potential PET-MAD (136 atoms): 3,012 s on 16 vCPUs (AMD EPYC).", "anneals by molecular dynamics, and relaxations with a learned potential, and not DFT (88 atoms): 107 s on one shared H100.", "relaxations with a learned potential, and not DFT, 2 runs (88 to 100 atoms): 1 to 2 s each on one shared H100.", "rev-vdW-DF2 relaxation of a slab in our DFT code, 10 runs (88 to 100 atoms): 83 to 640 s each on 16 vCPUs (AMD EPYC, Intel Xeon).", "rev-vdW-DF2 single point on a slab in our DFT code, with a search for lower electronic states, 3 runs (88 to 100 atoms): 38 to 903 s each on 16 vCPUs (AMD EPYC, Intel Xeon).", "a search for a fragment's poses with the learned potential PET-MAD (76 atoms): 372 s on 16 vCPUs (AMD EPYC).", "a search for a fragment's poses among spectators with the learned potential PET-MAD (100 atoms): 539 s on 16 vCPUs (Intel Xeon).", "r²SCAN+rVV10 single point on a slab in our DFT code, with a search for lower electronic states, 2 runs (88 to 100 atoms): 129 to 227 s each on 16 vCPUs (AMD EPYC).", "optB88-vdW single point on a slab in our DFT code, with a search for lower electronic states, 2 runs (88 to 100 atoms): 55 to 219 s each on 16 vCPUs (AMD EPYC, Intel Xeon).", "RPBE single point on a slab in our DFT code, with a search for lower electronic states, 2 runs (88 to 100 atoms): 44 to 58 s each on 16 vCPUs (AMD EPYC).", "rev-vdW-DF2 force constants of an adsorbate by finite differences in our DFT code, 2 runs (100 atoms): 552 to 1,333 s each on 16 vCPUs (AMD EPYC, Intel Xeon)."]}